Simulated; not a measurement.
{"formula": "AgNbF6", "space_group": "P-31c", "property": "relaxed structure and formation energy", "method": {"name": "r²SCAN", "program": "dft", "known_error": "On oxides and halides in our tests, it missed measured formation enthalpies by 0.07 eV per atom and volumes by 1% on average. Its competing phases and elements may have used any of our builds. Put on one zero, their energies agreed within 0.13 meV per atom in nine of ten, but about one magnetic run in fifty ended in another state."}, "notes": ["A learned potential took the relaxation's first steps, and DFT finished it. No distortion of lower symmetry was looked for, except any that an order of spins or orbitals brings, so the crystal may be unstable against one.", "The hull is built from a list of measured and predicted phases of these elements, in the same method. Most of those were relaxed by a learned potential and then loosely by DFT, which in a few left the potential's cell as it was.", "In our tests the cohesive energies of 22 transition metals missed by 0.4 eV per atom on average, and a compound carries its elements' errors in proportion.", "The formation energy is relative to fcc Ag, bcc Nb and F₂ molecules.", "r²SCAN puts Cu's and Ag's filled d levels too high, so such a compound's gap is typically 1 to 2 eV too narrow, and can close."], "structure": {"cell": {"a": 5.286, "c": 10.73}, "sites": [["Ag", "2c", "1/3", "2/3", 0.25], ["Nb", "2b", 0, 0, 0], ["F", "12i", 0.004, 0.295, 0.1037]], "relaxed_in": "r²SCAN", "before_relaxation": {"source": "a calculated one from the Alexandria database", "space_group": "P-31c", "cell": {"a": 5.582, "c": 10.741}, "sites": [["Ag", "2c", "1/3", "2/3", 0.25], ["Nb", "2b", 0, 0, 0], ["F", "12i", 0.0225, 0.2937, 0.1052]]}}, "values": {"formation_energy_eV_per_atom": -2.854, "energy_above_hull_meV_per_atom": 6, "cohesive_energy_eV_per_atom": 4.68, "band_gap_eV": 3.02, "gap_is_direct": false, "least_direct_gap_eV": 3.03, "density_g_per_cm3": 4.03, "volume_Å3_per_atom": 16.23, "magnetic_order": "none", "dimensions_of_bonding": 3, "is_polar": false, "nearest_neighbours_Å": {"Nb–F": 1.91, "Ag–F": 2.44}, "neighbours": {"Ag": "6 F at 2.44 Å [AgF₆ octahedron, angles 83 to 104°]", "Nb": "6 F at 1.91 Å [NbF₆ octahedron]", "F": "1 Nb at 1.91 Å and 1 Ag at 2.44 Å (Nb–F–Ag 138°)"}, "lowest_mixture_of_other_formulas": [{"formula": "NbF5", "space_group": "C2/m", "share_of_atoms": 0.75, "formation_energy_eV_per_atom": -3.339, "structure_is_from": "the Materials Project"}, {"formula": "AgF", "space_group": "P6_3/mmc", "share_of_atoms": 0.25, "formation_energy_eV_per_atom": -1.159, "structure_is_from": "our own calculations"}], "energy_above_that_mixture_meV_per_atom": -60}, "notes_on_the_results": {"notes": ["Through its 6 F, Ag shares corners with 6 Nb. Through its 6 F, Nb shares corners with 6 Ag.", "The crystal lies 6 meV per atom above another structure of this formula, one from the Materials Project in space group P4_2/mcm. That structure has a formation energy of −2.860 eV per atom and 14.6 Å³ per atom, and is listed with 16 atoms in its primitive cell. On its own mesh of k-points, that structure's gap is 3.2 eV in r²SCAN.", "The AgF in the mixture lies 20 meV per atom below a measured form, which is in space group Fm-3m (COD 9008598).", "No moments survive from a start with parallel spins.", "The band gap is indirect, from a point near k = (0.66, −0.31, 0.28) to M. The least direct gap lies at M. Here k is in the reciprocal axes of the conventional cell."]}, "run_times": {"relaxation_and_ground_state": ["The learned potential PET-MAD, first guess at the structure, which DFT may not use (16 atoms): 13 s on 4 vCPUs (Intel Xeon).", "r²SCAN single point, 2 runs (16 atoms): 10 s (196 k-points) and 11 s (48 k-points, spin-polarised) on 4 vCPUs (AMD EPYC).", "r²SCAN relaxation (16 atoms, 48 k-points, 7 steps): 11 s on 4 vCPUs (AMD EPYC).", "r²SCAN single point with band energies, 3 runs (16 atoms, 48 k-points): from 8 s (bands at 21 k-points) to 15 s (bands at 37 k-points) on 4 vCPUs (AMD EPYC), summing to 32 s.", "Together these used 5.1 vCPU-minutes."]}}